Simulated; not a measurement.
{"formula": "TlCaTeI", "space_group": "R3m", "property": "one free layer's structure and bands, and the energy to peel it off the crystal", "method": {"name": "r²SCAN+rVV10", "program": "dft", "known_error": "In our tests its exfoliation energies lay within the wide scatter of measurements for three crystals and 35% under the one measurement for a fourth, the gaps of 11 monolayers were on average a fifth narrower than tunnelling spectra give on a substrate (which itself narrows them), and the ionisation energies of three dichalcogenides were within 0.15 eV of the usual values on a substrate, so that with the narrow gaps their affinities came out 0.4 to 0.6 eV too large, while wide-gap BN's ionisation energy was 1.5 eV too small."}, "notes": ["A layer's two faces differ, and the crystal's layers all point one way, so the free layer's energy includes that of the field across it, which the crystal lacks.", "Here k is in the reciprocal vectors of the layer's cell.", "The layer is polar, so its ionisation energies and affinities are for its lower face and then its upper one, by the heights in its structure.", "The layer was relaxed with about 14 Å of vacuum between its images, keeping its symmetry, and wasn't tested for distortions or unstable vibrations. Its cell is converged to about 0.3% by its stress, with any steps made between relaxations in fixed cells.", "The space group and the ground state are the bulk crystal's, as are the sizes of the errors in the later notes, though their warnings about the method hold for the layer too.", "The remaining notes are on the crystal's structure and ground state.", "Without spin–orbit coupling, the gap in r²SCAN+rVV10 of a halide of Tl or Pb is typically about 10% too narrow.", "With spin–orbit coupling a gap in r²SCAN+rVV10 is usually too narrow, so it needn't be nearer the real one than the gap without."], "caution": "Some of these results are doubtful; see the notes after them.", "values": {"exfoliation_energy_meV_per_Å2": 20.6, "exfoliation_energy_meV_per_atom": 91, "exfoliation_energy_from_a_better_stacking_meV_per_Å2": 21.5, "layer_band_gap_eV": 2.78, "layer_gap_is_direct": false, "layer_least_direct_gap_eV": 2.96, "layer_valence_top_at": "a point near k = (0.04, 0.02)", "layer_conduction_bottom_at": "a point 0.8 of the way from Γ to M", "layer_ionisation_energy_eV": [6.28, 4.68], "layer_electron_affinity_eV": [3.5, 1.9], "layer_step_in_vacuum_level_eV": 1.6, "layer_magnetic_order": "none", "layer_thickness_between_outermost_nuclei_Å": 5.48, "layer_strain_when_freed_percent": -0.7, "layer_spacing_in_the_crystal_Å": 8.44, "shortest_contact_between_layers_Å": 3.88}, "structure": {"free_layer": {"layer_group_in_its_standard_setting": "p3m1", "cell": {"a": 4.476, "b": 4.476, "gamma": 120.0}, "columns": ["element", "x", "y", "height_Å"], "atoms": [["Tl", 0.0, 0.0, 2.742], ["Ca", 0.3333, 0.6667, -0.978], ["Te", 0.6667, 0.3333, 0.866], ["I", 0.0, 0.0, -2.742]], "relaxed_in": "r²SCAN+rVV10"}, "bulk_crystal": {"cell": {"a": 4.51, "c": 25.328}, "sites": [["Tl", "3a", 0, 0, 0], ["Ca", "3a", 0, 0, 0.1878], ["Te", "3a", 0, 0, 0.5886], ["I", "3a", 0, 0, 0.7801]], "relaxed_in": "r²SCAN+rVV10", "starting_structure": "a calculated one from the Alexandria database"}}, "ground_state": {"method": "r²SCAN+rVV10", "program": "dft", "energy_above_hull_meV_per_atom": 34, "magnetic_order": "none"}, "notes_on_the_results": {"notes": ["By an estimate from runs of rigid layers, the crystal would gain 0.9 meV/Å² by sliding its layers to another stacking.", "Where the edges lie is less sure than the gap, since other valleys may come close.", "The layer's gap in HSE06 isn't given, since that is set up only for a layer with a gap of its own whose two faces' vacuum levels differ by under 0.5 eV.", "In the DFT code's r²SCAN+rVV10, with no dipole correction, the layer's gap is 2.30 eV with spin–orbit coupling and 2.81 eV without. Without the dipole correction, the field of the layer's images can move both these results, so neither can be set against the 2.78 eV that it has with that correction.", "The gap with spin–orbit coupling isn't given as a value, since its run lacks a dipole correction.", "The layer's values leave out spin–orbit coupling, which can narrow a gap by up to about 1 eV, and move its edges, where they have Tl, Te or I states.", "The shortest contact between the crystal's layers is Tl–I, which may be partly a chemical bond, unlike those in the van der Waals crystals of our tests."]}, "run_times": {"this_property": ["r²SCAN+rVV10 single point, 8 runs (4 atoms): from 10 s (25 k-points, cell with vacuum) to 16 s (100 k-points) on 4 vCPUs (Intel Xeon), summing to 98 s.", "r²SCAN+rVV10 relaxation in a fixed cell, 3 runs (4 atoms, 25 k-points, cell with vacuum): from 13 s (5 steps) to 21 s (6 steps) on 4 vCPUs (Intel Xeon), summing to 48 s.", "r²SCAN+rVV10 single point with band energies, 4 runs (4 atoms, 25 k-points, cell with vacuum): from 17 s (bands at 30 k-points) to 36 s (bands at 50 k-points) on 4 vCPUs (Intel Xeon), summing to 1.7 min.", "r²SCAN+rVV10+SOC single point with band energies (4 atoms, 25 k-points, bands at 13 k-points, cell with vacuum): 40 s on 4 vCPUs (Intel Xeon).", "r²SCAN+rVV10+SOC single point with band energies (4 atoms, 25 k-points, with a search for the band edges over many further k-points, cell with vacuum): 14 s on 16 vCPUs (Intel Xeon).", "Together these used 23 vCPU-minutes."]}}